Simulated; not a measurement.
{"step": "Si3H8* → SiH3SiHSiH3* + H*", "covered_by": "F*, 24 in the cell, or 15.7 a nm²", "face": "TaSi₂(10-12)", "about": "Part of a network of reactions for the thermal atomic layer deposition of TaSi2 on itself. The slab was cut from the crystal at rev-vdW-DF2's lattice (a = 4.800, c = 6.586 Å), and is 7.6 Å thick, with its lowest 52% of atoms held and Si outermost. In rev-vdW-DF2 it had the lowest surface energy of 24 endings of 6 low-index faces that aren't polar, each in its smallest cell, at chemical potentials midway between those of the film's equilibria with its two neighbouring solids. In rev-vdW-DF2's tests of this slab with Cl, CO and an adatom, a finer k-mesh than the energies' moved an energy of adsorption by up to 0.009 eV (0.6%), a wider cell (where the site was the same) by 0.01 eV (0.7%), and more held layers by 0.06 eV (3.8%), where the percentages are of those energies' mean size.", "method": "Plane-wave PAW DFT in our DFT code. rev-vdW-DF2 made the structures and vibrations, from starts that learned potentials proposed, and r²SCAN+rVV10, optB88-vdW and RPBE are single points on those structures. optB88-vdW is close kin to rev-vdW-DF2, so their agreement shows little. RPBE has no dispersion, so it binds large fragments too weakly, to the slab and to each other. A star marks what is adsorbed. Energies are electronic, with no zero-point energy unless they say so. PET-MAD ran with D3 dispersion. The slab is Ta27Si60, with its lowest 45 atoms held, in a cell of 1.53 nm² by 27.5 Å, with a dipole correction. Its k-mesh is 2×2 shifted for structures and 3×3 shifted for energies, which are extrapolated from a Gaussian smearing of 0.2 eV. Each energy had a search for lower electronic states. rev-vdW-DF2's also tested for a magnet, and the other methods have spin only where it found one. In a bond or a structure the slab's atoms are marked (s) and the layer's (l), and z is from the slab's highest atom under the layer alone. Atoms count as bonded within 1.22 times the sum of their covalent radii plus 0.1 Å, and hollows of different stacking aren't told apart. Wavenumbers are with the slab held still, so by the reduced mass the stretch of a bond to one of its atoms is too low, by up to about half where that atom is much the lighter. The layer is held still too, so the stretch of a heavy atom's bond to one of its light atoms can be several times too low. The layer's copies are spectators, and whatever the equation names is added to them. Every structure has that same count, which stay whole on the slab but are arranged anew, and its energy is taken against the layer alone, as its own search arranged it, which needn't be the lowest way. What is added can squeeze the spectators into the rest of a small cell, which can cost more than on a wide face at this coverage. Only a metal atom that is added, bare or in a complex, may bond to spectators, and not if one of its ligands is their like. Any other bond to one counts as another species, and so as another step. Whether such a layer would form, or last at a process's temperature, isn't tested here. Each reactant and product is at its lowest found, in a cell of its own with the whole layer. But Si3H8* was sought by landing the free molecule, so a lower form may lie behind a barrier. A path may pass through such a form, and the values still count from the given one.", "the_layer_alone_in_rev-vdW-DF2": {"copies_by_their_bonds": {"F to 1 Si": 12, "F to 1 Si and 1 Ta": 11, "F to 2 Si": 1}, "it_rebuilds_the_face": "It moves atoms of the slab by up to about 1.8 Å."}, "search": "The learned potential PET-MAD began 18 scans and 40 guesses with the bonds half made, tried tops in 112 further arrangements of the spectators, and refined the lowest. DFT tried 2 of its lowest paths, and a lower one may exist. Moves between sites, of the spectators too, are taken to be faster than the step.", "known_errors": ["Against 15 barriers of small molecules on Ru, Rh, Ir and NiAl, derived from measurements (three are those of functionals that match molecular beams, one of them RPBE), the mean absolute error was 0.41 eV (46% of the mean size) in rev-vdW-DF2, 0.50 (55%) in r²SCAN+rVV10, 0.35 (39%) in optB88-vdW and 0.16 (18%) in RPBE. On average rev-vdW-DF2 put the 7 from the gas 0.56 eV (77%) too low, the 5 splittings on the surface 0.29 eV (31%) too low and the 3 recombinations 0.28 eV (22%) too high. In rev-vdW-DF2, 29 differences between them of over 0.2 eV (0.87 on average) were 58% off, and 86% had the right sign. So rev-vdW-DF2 missed our pass mark (0.2 eV and 25%, with differences under 50% off and 85% right in sign). RPBE met it. Trends between faces are barely tested. No measured case had a halogen, a precursor or a large ligand, or was on Mo or a silicide.", "That check is of clean faces. Among spectators only two values were checked, water's binding among O on Ru and CO's barrier to burning among O on Rh (with 0.44 of a layer, against the measured 0.5), and the mean absolute error was 0.18 eV (20% of the mean size) in rev-vdW-DF2, 0.33 (37%) in r²SCAN+rVV10, 0.18 (21%) in optB88-vdW and 0.27 (30%) in RPBE. These are too few for a pass.", "A lower arrangement may exist. A fragment that is no step's reactant has seldom had such a start.", "Of 161 random states and tops on covered faces, a search twice as long from another seed found one lower by over 0.1 eV for 29 (18%), by 1.12 eV at most, and only a higher one for 25. It found one for 1 of the 2 that had none.", "In 14 random cases with no spin in the narrower cells, VASP's r²SCAN+rVV10 gave the saddles' heights over their two ends within 0.008 eV of this program's on average (1.0% of their mean size), and 0.04 eV at worst."], "outcome": "The top is a saddle that was converged on DFT's forces, with a negative curvature along its mode. DFT relaxations from its two sides gave the structures before and after it. Those could stop at 0.05 eV/Å, so either may be a shelf and no true minimum.", "top_above_the_reactants_eV": {"covered": {"rev-vdW-DF2": 1.31, "r²SCAN+rVV10": 1.19, "optB88-vdW": 1.36, "RPBE": 2.19, "range": "1.00 eV, 66% of their mean size (0.17 eV without RPBE)"}, "clean": {"rev-vdW-DF2": 0.31, "r²SCAN+rVV10": 0.29, "optB88-vdW": 0.35, "RPBE": 0.32}}, "top_above_the_free_molecule_eV": {"covered": {"r²SCAN+rVV10": 0.65, "optB88-vdW": 0.72, "RPBE": 2.71, "signs": "agree"}, "clean": {"rev-vdW-DF2": -0.84, "r²SCAN+rVV10": -0.94, "optB88-vdW": -0.67, "RPBE": 0.23}}, "top_above_the_products_eV": {"covered": {"r²SCAN+rVV10": 0.83, "optB88-vdW": 1.38, "RPBE": 2.05}, "clean": {"rev-vdW-DF2": 1.11, "r²SCAN+rVV10": 1.18, "optB88-vdW": 1.06}}, "reaction_energy_eV": {"covered": {"r²SCAN+rVV10": 0.36, "optB88-vdW": -0.03, "signs": "too near zero to tell"}, "clean": {"rev-vdW-DF2": -0.8, "r²SCAN+rVV10": -0.89, "optB88-vdW": -0.71, "RPBE": -0.53}}, "rise_of_the_top_from_the_clean_face_eV": {"r²SCAN+rVV10": 1.59, "optB88-vdW": 1.39, "RPBE": 2.48, "signs": "agree"}, "rates": {"about": "By transition-state theory, at kT/h over the highest in free energy of the top and the two sides, with no tunnelling, diffusion or count of equivalent paths. Where two fragments meet, a constant is per site, and is to be multiplied by both coverages. The adsorbate's atoms vibrate harmonically on a rigid slab, with imaginary modes and those under 50 cm⁻¹ raised to that, which understates the entropy of what is loosely bound. They leave out the layer's own vibrations and the entropy of its arrangements.", "°C": [200, 300, 400], "forward": {"rev-vdW-DF2_zero_point_change_to_the_top_eV": -0.04, "rev-vdW-DF2_prefactor_over_the_top_at_300_°C_per_s": "7.3e+11", "log10_rate_constant_per_s": {"rev-vdW-DF2": [-1.7, 0.7, 2.4], "r²SCAN+rVV10": [-0.4, 1.7, 3.3], "optB88-vdW": [-2.2, 0.3, 2.0], "RPBE": [-11.0, -7.0, -4.2], "range": [10.6, 8.7, 7.5], "range_without_RPBE": [1.8, 1.4, 1.3]}}, "backward": {"rev-vdW-DF2_zero_point_change_to_the_top_eV": -0.06, "rev-vdW-DF2_prefactor_over_the_top_at_300_°C_per_s": "3.2e+12", "log10_rate_constant_per_s": {"rev-vdW-DF2": [0.4, 2.6, 4.1], "r²SCAN+rVV10": [4.3, 5.8, 6.8], "optB88-vdW": [-1.6, 0.9, 2.7], "RPBE": [-8.7, -4.9, -2.3], "range": [13.0, 10.7, 9.1], "range_without_RPBE": [5.9, 4.9, 4.1]}}, "from_the_gas": {"about": "Of an ideal gas that is trapped at every collision, and then either leaves or takes this step, on 15 sites a nm². It assumes a free way to where the path begins, which may be a ready hole in the layer, so the real chance may be orders of magnitude lower.", "collisions_per_site_and_s_at_10_Pa": [8400.0, 7600.0, 7000.0], "log10_chance_per_collision_if_the_way_in_is_free": {"rev-vdW-DF2": [-14.6, -12.9, -11.6], "r²SCAN+rVV10": [-12.5, -11.1, -10.1], "optB88-vdW": [-13.2, -11.7, -10.6], "RPBE": [-34.4, -29.2, -25.6], "range": [21.9, 18.1, 15.5], "range_without_RPBE": [2.1, 1.8, 1.5]}}}, "in_rev-vdW-DF2": {"apart": {"Si3H8*": "no bond to the slab", "H*": "H to 1 Si and 1 Ta", "SiH3SiHSiH3*": "Si to 1 Si"}, "along_the_path": {"before": {"parting_Si5–H7_Å": 1.59, "bonded": "no bond to the slab"}, "top": {"eV_against_the_top_on_the_structures_mesh": 0.0, "parting_Si5–H7_Å": 2.18, "bonded": "Si to 1 Si; H to 1 Si"}, "after": {"eV_against_the_top_on_the_structures_mesh": -1.07, "parting_Si5–H7_Å": 3.79, "bonded": "Si to 1 Si; H to 1 Si and 1 Ta"}}, "at_the_top": {"bonds_to_the_slab_Å": {"Si5–Si(s)": [2.59], "H7–Si(s)": [1.61]}, "own_bonds_Å": {"Si1–H2": 1.5, "Si1–H3": 1.48, "Si1–H4": 1.48, "Si1–Si5": 2.36, "Si5–H6": 1.5, "Si5–Si8": 2.37, "Si8–H9": 1.49, "Si8–H10": 1.48, "Si8–H11": 1.49}, "bader_charge_e": 0.03, "bader_charges_e": {"Si1": 2.1, "Si5": 0.6, "Si8": 2.13}, "work_function_eV": {"the_layer_alone": 6.34, "with_it": 5.88}, "wavenumbers_cm-1": "983i 70 76 86 117 125 137 161 175 244 395 408 463 500 504 550 558 636 688 832 854 904 914 917 923 1627 2095 2126 2157 2172 2208 2225 2232", "to_the_nearest_spectators_Å": ["H10–F(l) 2.51", "H3–F(l) 2.54", "H10–F(l) 2.79"], "structure_Å": "Si1 0.00 0.00 2.87; H2 -0.81 0.24 4.11; H3 0.86 1.18 2.61; H4 0.81 -1.23 3.05; Si5 -1.78 -0.45 1.39; H6 -2.86 0.56 1.65; H7 -0.87 -0.99 -0.51; Si8 -2.44 -2.61 2.10; H9 -3.73 -2.47 2.84; H10 -2.57 -3.60 1.00; H11 -1.37 -3.06 3.04; Si(s) -1.91 0.06 -1.15; F(l) -3.36 -3.39 -1.38; F(l) 1.77 2.53 0.66; F(l) -3.77 -6.06 0.46"}}, "notes": ["Si3H8* is bound differently on the clean face (Si to 1 Si and 2 Ta; H to 1 Ta (×2)), so the two faces' values are of unlike states.", "In RPBE the reactant lies above the free molecule at this structure, so barriers and rates from that state mean little there."], "doubts": ["Some of these results are doubtful; see the notes after them."], "notes_on_the_results": {"doubts": ["Si3H8*, with the layer, moves an atom of the slab by about 2.37 Å, so it doesn't simply lie on the face as that was cut.", "In rev-vdW-DF2 1 of 7 starts of Si3H8* didn't stay as they were. The lowest of those moved an atom of the surface by 2.5 Å, 0.25 eV above the given state.", "On PET-MAD 44 of 112 starts of Si3H8* broke up, so it may split where it reaches the slab, as most of those starts put it in a ready hole in the layer. Its state is only the lowest that stayed whole.", "In rev-vdW-DF2 3 of 4 starts of Si3H8* on the clean face didn't stay as they were. The lowest of those became SiH3SiH2* + SiH2* + H*, 0.81 eV below the given state, which may be short-lived.", "On PET-MAD 12 of 48 starts of Si3H8* on the clean face broke up, so it may split as it lands. Its state is only the lowest that stayed whole.", "H*, with the layer, moves an atom of the slab by about 1.8 Å, so it doesn't simply lie on the face as that was cut.", "SiH3SiHSiH3*, with the layer, moves an atom of the slab by about 1.78 Å, so it doesn't simply lie on the face as that was cut.", "In rev-vdW-DF2 1 of 5 starts of SiH3SiHSiH3* on the clean face didn't stay as they were. The lowest of those became SiH3SiH* + SiH3*, 0.28 eV below the given state, which may be short-lived.", "The top, with the layer, moves an atom of the slab by about 2.21 Å, so it doesn't simply lie on the face as that was cut."]}, "run_times": ["a search for a fragment's layers with the learned potential PET-MAD (123 atoms): 4,101 s on 16 vCPUs (AMD EPYC).", "anneals by molecular dynamics, and relaxations with a learned potential, and not DFT (111 atoms): 147 s on one shared H100.", "relaxations with a learned potential, and not DFT (111 atoms): 2 s on one shared H100.", "rev-vdW-DF2 relaxation of a slab in our DFT code, 5 runs (111 atoms): 85 to 185 s each on 16 vCPUs (AMD EPYC).", "rev-vdW-DF2 single point on a slab in our DFT code, with a search for lower electronic states, 6 runs (111 to 122 atoms): 43 to 805 s each on 16 vCPUs (AMD EPYC, Intel Xeon).", "a search for a fragment's poses with the learned potential PET-MAD (98 atoms): 548 s on 16 vCPUs (AMD EPYC).", "a search for a step's saddles with the learned potential PET-MAD, 2 runs (98 to 122 atoms): 1,805 to 2,921 s each on 16 vCPUs (AMD EPYC).", "a search for a fragment's poses among spectators with the learned potential PET-MAD (122 atoms): 2,505 s on 16 vCPUs (AMD EPYC).", "rev-vdW-DF2 search for a saddle and its ends in our DFT code, with the learned potential PET-MAD choosing the steps (122 atoms): 1,292 s on 16 vCPUs (Intel Xeon).", "r²SCAN+rVV10 single point on a slab in our DFT code, with a search for lower electronic states, 3 runs (111 to 122 atoms): 336 to 655 s each on 16 vCPUs (Intel Xeon).", "optB88-vdW single point on a slab in our DFT code, with a search for lower electronic states, 3 runs (111 to 122 atoms): 72 to 128 s each on 16 vCPUs (AMD EPYC, Intel Xeon).", "RPBE single point on a slab in our DFT code, with a search for lower electronic states, 3 runs (111 to 122 atoms): 60 to 177 s each on 16 vCPUs (AMD EPYC, Intel Xeon).", "rev-vdW-DF2 force constants of an adsorbate by finite differences in our DFT code, 2 runs (122 atoms): 757 to 2,479 s each on 16 vCPUs (AMD EPYC, Intel Xeon)."]}